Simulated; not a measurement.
{"formula": "LiGdF4", "space_group": "I4_1/a", "property": "the elastic constants, and the bulk, shear and Young's moduli", "method": {"name": "small strains, starting from the crystal as relaxed in vdW-DF-cx", "program": "VASP 6.6.1", "run_in": "vdW-DF-cx", "as_run": ["VASP strained the relaxed crystal, in vdW-DF-cx."], "in_general": "The cell is strained slightly along each independent direction, its atoms are relaxed, and the elastic constants are read from the stresses, in the ground state's own method and magnetic order. The moduli are Hill's means for a dense polycrystal at 0 K. They say how a perfect crystal gives at first, and nothing of when it yields or breaks. Our DFT code, VASP or ABINIT gives the forces and stresses, and our own scripts fit the constants to them. Outside our DFT code they also relax the atoms, and they correct VASP's stress for its cutoff."}, "notes": ["VASP strained the relaxed crystal, in vdW-DF-cx."], "structure": {"origin_choice": 2, "cell": {"a": 5.243, "c": 10.949}, "sites": [["Li", "4a", 0, 0.25, 0.125], ["Gd", "4b", 0, 0.25, 0.625], ["F", "16f", 0.1634, 0.0295, 0.7938]], "relaxed_in": "vdW-DF-cx", "starting_structure": "a calculated one, made by putting other elements into a structure from the Materials Project or the Crystallography Open Database and relaxing it with the learned potential PET-OMat"}, "values": {"bulk_modulus_in_GPa": 78, "shear_modulus_in_GPa": 29, "Young's_modulus_in_GPa": 78}, "notes_on_the_results": {"notes": ["Elastic constants in GPa (atoms relaxed under strains of about 1%, x along a and y in the plane of a and b): C₁₁ = 111, C₁₂ = 52.5, C₁₃ = 59.3, C₃₃ = 151, C₄₄ = 35.8, C₆₆ = 21.2, C₁₆ = 11.4.", "A polycrystal, by Hill's mean: bulk modulus 78.3 GPa, shear modulus 29.4 GPa, Young's modulus 78.4 GPa, Poisson's ratio 0.33."]}, "run_times": {"this_calculation": ["The learned potential PET-OMat, finite-difference Hessian to precondition DFT's relaxation, 5 runs (12 atoms): 11 to 13 s each on 4 vCPUs (Intel Xeon), summing to 60 s.", "VASP, vdW-DF-cx relaxation in a fixed cell for the elastic constants, 5 runs (12 atoms, 128 k-points, spin-polarised): from 2.9 min (2 steps) to 13 min (3 steps) on 16 vCPUs (AMD EPYC), summing to 43 min.", "Together these used 12 vCPU-hours."]}}